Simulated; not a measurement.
{"material": "amorphous SiO₂/largely crystalline HfO₂ with an oxide layer of 75% Gd and 25% Lu", "family": "dipole layers between amorphous silica and largely crystalline hafnia", "design": {"dopant": "Gd", "codopant": "Lu", "share": 25}, "added_cations_1e14_per_cm2": {"Gd": 5.44, "Lu": 1.81}, "method": "Learned potentials made this structure. NEP89 quenched the two films, and PET-MAD relaxed them, and then, with every mass set to 25 u, melted the middle of the stack at 5000 K, held it at 3200 K for 4.5 ps, cooled it to 1400 K in 9 ps and then to 100 K, and relaxed it. r²SCAN in VASP at 420 eV (PAW, Γ point, dipole correction) then relaxed it for up to 12 steps, towards 0.12 eV/Å. Atoms tagged 0 stayed where the potentials put them, and those tagged 2 moved as one body. A threshold shift is the vacuum step of a blank, which is the same stack with a layer of HfO₂, less this stack's. The learned potential is poor for open 4f shells, so it melted Y in place of Gd, and only the DFT relaxation tells the two apart. There Gd is trivalent, with its 4f electrons held in the core, so their levels are left out of the gap. Our DFT code has no PAW file of Eu, Gd or Yb with 4f in the core, so VASP calculated these cells. The undoped ones are our DFT code's.", "check_against_measurements": "This method missed its check: for six elements, differences between mean shifts were 0.32 V off, where 0.25 was allowed and predicting no change gives 0.44. That supports a large change's direction, and not its size. The other quantities are unchecked. Measured with Gd alone, in other stacks: about −0.35 V from a cap of unknown dose, though +0.11 V without the gate's silicon overlayer (Caraveo-Frescas et al., Applied Physics Letters, 2012). No measured shift was compared for Lu.", "limits": "There is no silicon channel, gate metal or fixed charge, and the layer was put at the interface by hand. The potentials have no explicit long-range electrostatics. PET-MAD's energies favour large dipoles more than r²SCAN's do, so it probably exaggerates differences between layers. The slab's free faces can set its gap. The melt's height is fixed by an assumed volume for each oxide, which the added thickness mostly repeats.", "note": "This is one small glass. Its step scatters from glass to glass by 0.6 to 1.2 V, depending on the layer, so only the mean of many is a prediction. A state's shares are of its weight inside VASP's PAW spheres, and another division would give other shares.", "zero_of_the_shifts": "The blank only adds HfO₂ to HfO₂, which should shift nothing, yet its vacuum step lies 0.26 ± 0.05 V from that of the stack with no layer, for an unknown cause. So the zero of these shifts is unsure by about that much, and those from the blank were mostly more negative than the measured ones.", "threshold_shift_of_all_cells_V": {"mean": -0.464, "standard_error": 0.085, "cells": 128, "mean_from_the_stack_with_no_layer": -0.2}, "r2SCAN": {"vacuum_step_hafnia_less_silica_eV": -1.689, "slab_gap_eV": 4.027, "highest_filled_state_shares": {"O": 0.94, "Si": 0.01, "Hf": 0.01, "Gd": 0.04, "Lu": 0.01}, "lowest_empty_state_shares": {"O": 0.15, "Si": 0.0, "Hf": 0.85, "Gd": 0.0, "Lu": 0.0}, "threshold_shift_V": 0.071, "largest_force_left_eV_per_angstrom": 0.177, "dopants": {"Gd": {"effective_coordination_number": 5.14, "oxygen_bond_angstrom": 2.286, "share_of_its_oxygens_on_Si": 0.46, "share_of_its_oxygens_on_Hf": 0.62}, "Lu": {"effective_coordination_number": 5.4, "oxygen_bond_angstrom": 2.159, "share_of_its_oxygens_on_Si": 0.58, "share_of_its_oxygens_on_Hf": 0.5}}, "Si_O_Si_bridges": 40, "oxygens_on_one_Si": 16, "O_O_bonds": 0}, "structure_from_the_learned_potentials": {"cell_angstrom": [10.5, 10.5, 30.0], "elements": "O O O O O O Si Si O Si Si O Si Si O O O Si O O O O O Si O Si O O O O O O Si O O Si Si Si O Si O O O O Si O O O Si O O Si Si Si O Si O O O Si O Si O O O Si O O O Si O O O Hf O Hf O O Hf O O O O O Hf Hf O O O O O O Hf O Hf O O O O Hf O O O O O O Hf Hf Hf Hf O O Hf O O O Hf Hf O O O Hf O O O Hf Hf Hf O Hf O O O Hf Hf O O Hf O O O O O Hf O O Gd O O O Gd Gd O O Gd O O O O Gd O Gd Lu Lu", "tags": "01001011010111000000111110000110010111011001010100001110001000111111111121122112221212221211211211112221111212112222212221212222212112111211211111111111111111111111", "positions_angstrom": [[6.141, 8.973, 7.692], [10.222, 2.43, 12.692], [9.391, 1.949, 9.452], [10.166, 5.298, 6.646], [0.892, 7.802, 10.337], [6.963, 2.756, 8.804], [8.346, 3.199, 9.569], [0.654, 7.346, 13.93], [1.742, 6.793, 5.874], [4.878, 8.531, 10.591], [8.683, 5.002, 7.252], [9.515, 9.433, 17.126], [8.748, 2.152, 12.195], [9.673, 3.818, 16.646], [5.403, 3.307, 6.846], [3.148, 7.397, 8.05], [1.824, 9.548, 8.375], [3.17, 6.574, 6.646], [3.683, 3.306, 8.824], [4.172, 9.455, 9.441], [4.364, 9.298, 11.923], [7.85, 8.921, 15.281], [8.944, 7.59, 11.201], [3.824, 3.032, 10.474], [6.504, 8.5, 10.574], [0.199, 6.823, 6.396], [8.494, 9.266, 6.968], [4.538, 7.1, 5.917], [6.724, 8.22, 5.396], [2.447, 3.187, 11.246], [8.748, 3.614, 15.349], [7.877, 6.436, 7.03], [0.592, 8.653, 8.962], [4.799, 4.277, 11.041], [10.077, 9.801, 9.445], [9.017, 0.43, 9.92], [10.482, 7.603, 11.66], [7.84, 2.293, 14.991], [7.638, 0.006, 9.206], [7.345, 7.372, 11.437], [0.644, 3.147, 16.51], [3.407, 5.007, 6.897], [8.854, 4.558, 8.825], [2.433, 3.689, 14.59], [5.357, 8.448, 6.335], [8.736, 0.631, 11.505], [4.016, 9.436, 6.677], [5.713, 0.469, 13.128], [8.147, 7.855, 6.186], [7.968, 3.675, 6.566], [6.979, 1.038, 6.858], [7.304, 10.127, 7.679], [4.427, 0.489, 12.202], [5.368, 5.616, 10.321], [8.706, 0.997, 15.51], [4.506, 4.257, 7.813], [0.11, 7.644, 7.798], [5.345, 5.358, 8.726], [7.694, 2.238, 13.41], [3.329, 9.028, 8.125], [9.567, 7.525, 5.418], [6.842, 2.643, 7.194], [8.158, 3.295, 11.16], [6.396, 2.351, 15.714], [4.444, 6.944, 10.668], [8.301, 10.125, 16.261], [4.47, 1.563, 10.936], [10.358, 7.285, 15.31], [6.882, 5.943, 10.787], [2.019, 2.628, 15.812], [0.38, 8.65, 12.927], [3.006, 0.629, 12.988], [10.294, 3.763, 24.602], [7.041, 9.537, 19.079], [2.215, 7.318, 14.463], [10.292, 10.453, 23.076], [5.042, 9.335, 22.789], [8.426, 5.679, 19.002], [6.906, 4.292, 18.806], [5.042, 6.613, 22.59], [5.043, 4.084, 22.78], [6.79, 3.764, 24.599], [1.467, 3.059, 19.013], [8.542, 9.338, 22.784], [5.098, 1.545, 20.346], [6.792, 5.202, 23.07], [10.294, 6.569, 24.542], [10.29, 1.32, 24.553], [10.188, 2.837, 20.723], [1.541, 9.334, 22.785], [8.598, 0.492, 19.006], [10.288, 5.892, 20.904], [1.541, 7.861, 24.173], [3.33, 0.232, 20.849], [1.636, 1.714, 20.446], [8.543, 4.088, 22.788], [1.674, 5.678, 18.826], [6.704, 5.481, 20.911], [5.39, 2.699, 18.453], [3.116, 9.388, 19.105], [5.05, 1.362, 22.592], [8.542, 6.616, 22.587], [3.289, 9.009, 24.604], [3.41, 5.671, 16.633], [3.248, 8.09, 20.742], [5.065, 7.206, 15.175], [5.226, 1.263, 16.866], [1.542, 2.614, 24.178], [10.315, 9.82, 19.01], [5.041, 7.862, 24.176], [3.505, 2.717, 20.458], [6.855, 7.955, 17.705], [10.294, 5.2, 23.07], [3.293, 6.567, 24.546], [1.546, 6.611, 22.588], [10.29, 9.011, 24.6], [3.292, 10.448, 23.075], [5.282, 6.738, 17.135], [6.791, 6.57, 24.544], [6.792, 9.012, 24.602], [8.543, 1.368, 22.592], [1.704, 6.763, 20.532], [1.544, 4.081, 22.784], [6.795, 5.389, 16.89], [3.293, 3.761, 24.601], [3.293, 5.199, 23.071], [8.541, 7.866, 24.172], [5.044, 2.616, 24.174], [3.295, 1.319, 24.545], [8.601, 1.676, 20.587], [1.538, 1.361, 22.595], [4.349, 7.784, 18.613], [6.774, 0.234, 20.87], [6.792, 10.454, 23.077], [8.262, 6.848, 20.566], [10.36, 0.204, 20.917], [3.29, 5.491, 20.929], [8.542, 2.615, 24.179], [10.072, 5.374, 16.985], [8.853, 8.51, 19.631], [6.796, 1.321, 24.553], [4.937, 0.084, 18.786], [2.445, 8.947, 17.04], [4.909, 6.775, 20.447], [5.161, 5.403, 18.876], [4.562, 10.341, 15.631], [3.337, 3.991, 18.594], [6.927, 7.474, 12.961], [3.321, 2.443, 16.793], [1.613, 1.247, 15.097], [8.439, 6.945, 16.548], [6.033, 9.06, 14.09], [6.962, 0.042, 17.162], [6.515, 8.038, 20.452], [2.609, 9.871, 15.016], [1.133, 8.23, 19.196], [7.0, 2.845, 20.323], [1.584, 0.348, 18.901], [0.372, 6.314, 12.661], [1.551, 6.962, 17.002], [8.83, 3.327, 17.989], [3.655, 5.655, 14.513], [1.707, 2.339, 12.954], [10.377, 4.43, 19.257]]}, "structure_after_r2SCAN": {"cell_angstrom": [10.5, 10.5, 30.0], "elements": "O O O O O O Si Si O Si Si O Si Si O O O Si O O O O O Si O Si O O O O O O Si O O Si Si Si O Si O O O O Si O O O Si O O Si Si Si O Si O O O Si O Si O O O Si O O O Si O O O Hf O Hf O O Hf O O O O O Hf Hf O O O O O O Hf O Hf O O O O Hf O O O O O O Hf Hf Hf Hf O O Hf O O O Hf Hf O O O Hf O O O Hf Hf Hf O Hf O O O Hf Hf O O Hf O O O O O Hf O O Gd O O O Gd Gd O O Gd O O O O Gd O Gd Lu Lu", "tags": "01001011010111000000111110000110010111011001010100001110001000111111111121122112221212221211211211112221111212112222212221212222212112111211211111111111111111111111", "positions_angstrom": [[6.141, 8.973, 7.692], [10.199, 2.5, 12.675], [9.391, 1.949, 9.452], [10.166, 5.298, 6.646], [0.868, 7.806, 10.349], [6.963, 2.756, 8.804], [8.345, 3.201, 9.568], [0.522, 7.695, 13.96], [1.742, 6.793, 5.874], [4.839, 8.588, 10.636], [8.683, 5.002, 7.252], [9.354, 9.763, 17.27], [8.716, 2.201, 12.214], [9.577, 4.193, 16.658], [5.403, 3.307, 6.846], [3.148, 7.397, 8.05], [1.824, 9.548, 8.375], [3.17, 6.574, 6.646], [3.683, 3.306, 8.824], [4.172, 9.455, 9.441], [4.297, 9.407, 11.939], [7.756, 9.313, 15.362], [8.894, 7.624, 11.197], [3.761, 3.1, 10.462], [6.461, 8.568, 10.669], [0.199, 6.823, 6.396], [8.494, 9.266, 6.968], [4.538, 7.1, 5.917], [6.724, 8.22, 5.396], [2.378, 3.289, 11.215], [8.669, 3.963, 15.343], [7.877, 6.436, 7.03], [0.592, 8.653, 8.962], [4.737, 4.331, 11.032], [10.077, 9.801, 9.445], [9.013, 0.434, 9.936], [10.423, 7.71, 11.663], [7.805, 2.597, 15.035], [7.638, 0.006, 9.206], [7.309, 7.429, 11.51], [0.553, 3.529, 16.501], [3.407, 5.007, 6.897], [8.854, 4.558, 8.825], [2.366, 4.023, 14.573], [5.357, 8.448, 6.335], [8.69, 0.677, 11.521], [4.016, 9.436, 6.677], [5.627, 0.681, 13.075], [8.147, 7.855, 6.186], [7.968, 3.675, 6.566], [6.979, 1.038, 6.858], [7.304, 10.127, 7.679], [4.331, 0.617, 12.166], [5.331, 5.658, 10.326], [8.676, 1.36, 15.675], [4.506, 4.257, 7.813], [0.11, 7.644, 7.798], [5.345, 5.358, 8.726], [7.702, 2.358, 13.467], [3.329, 9.028, 8.125], [9.567, 7.525, 5.418], [6.842, 2.643, 7.194], [8.133, 3.318, 11.154], [6.352, 2.679, 15.75], [4.412, 6.998, 10.688], [8.188, 10.496, 16.378], [4.375, 1.622, 10.871], [10.227, 7.722, 15.344], [6.818, 6.006, 10.862], [1.931, 2.998, 15.814], [0.228, 8.88, 12.836], [2.927, 0.808, 12.969], [10.092, 4.283, 24.651], [6.883, 9.964, 19.167], [2.081, 7.733, 14.507], [10.09, 10.973, 23.126], [4.841, 9.855, 22.838], [8.225, 6.086, 19.044], [6.745, 4.678, 18.737], [4.84, 7.133, 22.639], [4.841, 4.603, 22.829], [6.588, 4.284, 24.648], [1.266, 3.5, 19.061], [8.34, 9.858, 22.833], [4.92, 2.006, 20.389], [6.59, 5.722, 23.119], [10.093, 7.089, 24.591], [10.088, 1.84, 24.602], [9.983, 3.308, 20.76], [1.339, 9.853, 22.834], [8.434, 0.927, 19.078], [10.092, 6.336, 20.956], [1.34, 8.381, 24.222], [3.155, 0.711, 20.919], [1.448, 2.182, 20.498], [8.341, 4.608, 22.837], [1.469, 6.124, 18.896], [6.504, 5.993, 21.032], [5.247, 3.124, 18.477], [2.952, 9.842, 19.189], [4.848, 1.882, 22.642], [8.34, 7.136, 22.636], [3.087, 9.529, 24.653], [3.244, 6.103, 16.698], [3.066, 8.549, 20.804], [4.91, 7.634, 15.255], [5.136, 1.657, 16.91], [1.34, 3.134, 24.227], [10.132, 10.254, 19.127], [4.84, 8.382, 24.225], [3.329, 3.164, 20.475], [6.684, 8.351, 17.794], [10.092, 5.72, 23.119], [3.091, 7.087, 24.595], [1.345, 7.13, 22.637], [10.089, 9.531, 24.65], [3.09, 10.968, 23.124], [5.116, 7.17, 17.223], [6.59, 7.09, 24.594], [6.591, 9.532, 24.651], [8.341, 1.888, 22.642], [1.519, 7.222, 20.593], [1.342, 4.601, 22.833], [6.593, 5.776, 16.905], [3.092, 4.281, 24.65], [3.091, 5.719, 23.12], [8.34, 8.386, 24.221], [4.842, 3.136, 24.224], [3.093, 1.839, 24.594], [8.412, 2.142, 20.638], [1.336, 1.881, 22.644], [4.145, 8.2, 18.682], [6.586, 0.718, 20.925], [6.591, 10.974, 23.126], [8.062, 7.269, 20.613], [10.158, 0.686, 20.997], [3.101, 5.965, 20.987], [8.341, 3.135, 24.228], [9.947, 5.752, 17.012], [8.675, 8.963, 19.766], [6.595, 1.841, 24.602], [4.77, 0.524, 18.85], [2.309, 9.438, 17.152], [4.733, 7.222, 20.511], [5.046, 5.843, 18.943], [4.502, 10.766, 15.685], [3.156, 4.445, 18.602], [6.948, 7.594, 13.052], [3.208, 2.832, 16.829], [1.565, 1.604, 15.096], [8.276, 7.315, 16.579], [6.015, 9.3, 14.063], [6.834, 0.425, 17.248], [6.323, 8.489, 20.492], [2.566, 10.189, 15.056], [0.954, 8.682, 19.281], [6.839, 3.324, 20.342], [1.394, 0.782, 19.012], [0.327, 6.53, 12.788], [1.387, 7.448, 17.09], [8.694, 3.739, 17.991], [3.512, 6.045, 14.559], [1.666, 2.545, 12.964], [10.185, 4.88, 19.304]]}, "run_times": ["melt and quench of 2 cells with the learned potential PET-MAD, 64 runs (164 atoms): 1,991 to 5,593 s each on 4 vCPUs (AMD EPYC, Intel Xeon).", "r²SCAN relaxation in VASP, 128 runs (164 atoms): 2,190 to 6,919 s each on 16 vCPUs (AMD EPYC, Intel Xeon).", "a step, with no result as it stopped with an error, 8 runs: 3,705 to 4,633 s each on 16 vCPUs (AMD EPYC, Intel Xeon)."]}